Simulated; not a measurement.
{"layers_of": "C", "formula": "C", "series": "Only the coverage changes.", "face": "CoAl(110)", "about": "Part of a network of reactions for the thermal atomic layer deposition of CoAl on itself. The slab was cut from the crystal at rev-vdW-DF2's lattice (a = 2.839 Å), and is 6.2 Å thick, with its lowest 50% of atoms held and Al and Co outermost. It's the face that NiAl and RhAl have lowest in rev-vdW-DF2, and its surface energy is 5% above that of CoAl's own lowest, (210), at the middle of the film's range of chemical potentials. In rev-vdW-DF2's tests of this slab with Cl, CO and an adatom, a finer k-mesh than the energies' moved an energy of adsorption by up to 0.02 eV (0.8%), a wider cell (where the site was the same) by 0.006 eV (0.3%), and more held layers by 0.04 eV (1.9%), where the percentages are of those energies' mean size. The clean slab has no moment in rev-vdW-DF2, but r²SCAN+rVV10 has a magnetic state that is 41 meV an atom lower, which isn't used.", "method": "Plane-wave PAW DFT in our DFT code. rev-vdW-DF2 made the structures and vibrations, from starts that learned potentials proposed, and r²SCAN+rVV10, optB88-vdW and RPBE are single points on those structures. optB88-vdW is close kin to rev-vdW-DF2, so their agreement shows little. RPBE has no dispersion, so it binds large fragments too weakly, to the slab and to each other. A star marks what is adsorbed. Energies are electronic, with no zero-point energy unless they say so. PET-MAD ran with D3 dispersion. The slab is Al32Co32, with its lowest 32 atoms held, in a cell of 0.91 nm² by 20 Å, with a dipole correction. Its k-mesh is 2×2 shifted for structures and 3×3 shifted for energies, which are extrapolated from a Gaussian smearing of 0.2 eV. Each energy had a search for lower electronic states. rev-vdW-DF2's also tested for a magnet, and the other methods have spin only where it found one. Each layer is the lowest that was found with every copy whole and touching the slab, and with no atom of the slab over about 1.8 Å from its site. It has to repeat with the cell, so an order that doesn't fit is missed. Copies may not come within bonding distance, of about 1.25 single bonds, except by metal, Si or B atoms, or as bare P. Nothing here tests a layer against breaking up, or against a compound of the film.", "known_errors": ["Against 9 binding energies of H, O and small molecules on Ru, Rh and Ir, derived from measurements, the mean absolute error was 0.33 eV (29% of the mean size) in rev-vdW-DF2, 0.49 (43%) in r²SCAN+rVV10, 0.33 (29%) in optB88-vdW and 0.29 (25%) in RPBE. In rev-vdW-DF2, all of them were too strong. RPBE's error is mostly that of NH₃ and two alkanes, which it binds too weakly or not at all. In rev-vdW-DF2, 7 differences between them of over 0.2 eV (0.61 on average) were 25% off, and 100% had the right sign. So rev-vdW-DF2 missed our pass mark (0.2 eV and 25%, with differences under 50% off and 85% right in sign). Trends between faces are barely tested. No measured case had a halogen, a precursor or a large ligand, or was on Mo or a compound.", "Against the 7 densest layers seen in vacuum on Ru and Rh, the mean absolute error was 0.10 of a layer (17% of the mean size) in rev-vdW-DF2, 0.14 (23%) in r²SCAN+rVV10, 0.10 (17%) in optB88-vdW and 0.08 (14%) in RPBE. Ours end where one more molecule binds by under 30 kT, partly at assumed temperatures, and Cl's and Br's were 56% and 31% too dense in rev-vdW-DF2, though slow sticking may limit the measured ones. Against 2 measured falls of binding with coverage on Ru, the mean absolute error was 0.18 eV (41% of the mean size) in rev-vdW-DF2, 0.15 (34%) in r²SCAN+rVV10, 0.18 (40%) in optB88-vdW and 0.07 (16%) in RPBE. So rev-vdW-DF2 met our pass mark (20% in the layers, and 0.2 eV and 50% in the falls). No measured case was of a large ligand, or on Mo or a compound.", "For 42 random fragments and faces, a search twice as long from another seed differed by 0.010 eV a copy on average over 216 counts (4% of their mean change with coverage), and 0.24 at worst, where no atom of the slab had moved by over 0.8 Å. Where one had, it was 0.037 eV a copy on average over 69 counts (11% of their mean change with coverage), and 0.23 at worst.", "In 54 random cases with no spin in the narrower cells, VASP's r²SCAN+rVV10 gave the changes in a copy's mean energy with coverage within 0.011 eV of this program's on average (2.4% of their mean size), and 0.05 eV at worst."], "search": "At each count the learned potential PET-MAD began 64 to 96 relaxations, of ordered and random arrangements and of changes to the lowest. Another learned potential also ranked the lowest, with short anneals. DFT relaxed up to 4 of each count, and a lower one may exist.", "reaction": "CH4(g) → C* + 2 H2(g)", "how_to_read": "A further copy's energy is the mean for those added since the row before. Structures have z from the clean slab's highest atom. Only the last listed copy vibrates, with everything else still, and it needn't be a typical one.", "clean_face_in_rev-vdW-DF2": {"sides_Å": [[9.83, 0.0], [-3.28, 9.27]], "repeats_of_its_smallest_cell": 8, "work_function_eV": 5.0, "highest_atoms_Å": "Al 4.92 6.95 -2.12; Al 0.00 6.95 -2.12; Al 3.28 4.64 -2.12; Al 6.56 2.32 -2.12; Al -1.64 4.64 -2.12; Al 1.64 2.32 -2.12; Al 1.64 9.27 -2.12; Al -3.28 9.27 -2.12; Co 5.74 4.64 -2.14; Co 0.82 4.64 -2.14; Co 4.10 2.32 -2.14; Co 4.10 9.27 -2.14; Co -0.82 2.32 -2.14; Co -0.82 9.27 -2.14; Co 2.46 6.95 -2.14; Co -2.46 6.95 -2.14; Al 6.56 5.80 0.00; Al 1.64 5.79 0.00; Al 4.92 3.48 0.00; Al 8.19 1.16 0.00; Al 0.00 3.48 0.00; Al 3.28 1.16 0.00; Al 3.28 8.11 0.00; Al -1.64 8.11 0.00; Co 4.10 5.80 -0.20; Co -0.82 5.80 -0.20; Co 2.46 3.48 -0.20; Co 5.74 1.16 -0.20; Co 7.37 3.48 -0.20; Co 0.82 1.16 -0.20; Co 0.82 8.11 -0.20; Co 5.73 8.11 -0.20"}, "layers": [{"copies": 1, "per_nm²": 1.1, "each_further_copy_eV": {"rev-vdW-DF2": 1.47, "r²SCAN+rVV10": 1.5, "optB88-vdW": 1.51, "RPBE": 1.95, "range": "0.48 eV, 30% of their mean size (0.04 eV without RPBE)", "signs": "agree"}, "in_rev-vdW-DF2": {"copies_by_their_bonds": {"C to 3 Al and 2 Co": 1}, "bonds_to_the_slab_Å": {"C–Al": "2.06 to 2.35", "C–Co": "1.74"}, "mean_bader_charge_e": -1.66, "work_function_eV": 5.01, "largest_move_of_a_slab_atom_Å": 0.28, "the_last_copy's_wavenumbers_cm-1": "368 587 869", "structure_Å": "C 6.56 2.32 0.29"}}, {"copies": 4, "per_nm²": 4.4, "each_further_copy_eV": {"rev-vdW-DF2": 1.68, "r²SCAN+rVV10": 1.72, "optB88-vdW": 1.74, "RPBE": 2.06, "range": "0.38 eV, 21% of their mean size (0.06 eV without RPBE)", "signs": "agree"}, "mean_of_all_copies_eV": {"rev-vdW-DF2": 1.63, "r²SCAN+rVV10": 1.66, "optB88-vdW": 1.68, "RPBE": 2.03}, "in_rev-vdW-DF2": {"copies_by_their_bonds": {"C to 2 Al and 2 Co": 2, "C to 3 Al and 2 Co": 2}, "bonds_to_the_slab_Å": {"C–Al": "2.03 to 2.44", "C–Co": "1.73 to 1.74"}, "to_the_nearest_other_copy_Å": "4.92", "mean_bader_charge_e": -1.36, "work_function_eV": 5.01, "largest_move_of_a_slab_atom_Å": 0.26, "the_last_copy_is_bonded": "C to 3 Al and 2 Co", "the_last_copy's_wavenumbers_cm-1": "378 627 853", "structure_Å": "C 6.56 2.32 0.91; C 4.92 6.95 0.92; C 1.64 2.32 0.38; C 0.00 6.95 0.38"}}, {"copies": 5, "per_nm²": 5.5, "each_further_copy_eV": {"rev-vdW-DF2": 3.06, "r²SCAN+rVV10": 3.18, "optB88-vdW": 3.08, "RPBE": 3.31, "range": "0.25 eV, 8% of their mean size (0.12 eV without RPBE)", "signs": "agree"}, "mean_of_all_copies_eV": {"rev-vdW-DF2": 1.91, "r²SCAN+rVV10": 1.96, "optB88-vdW": 1.96, "RPBE": 2.29}, "in_rev-vdW-DF2": {"copies_by_their_bonds": {"C to 2 Al and 2 Co": 4, "C to 3 Al and 2 Co": 1}, "bonds_to_the_slab_Å": {"C–Al": "2.01 to 2.53", "C–Co": "1.72 to 1.79"}, "to_the_nearest_other_copy_Å": "3.16 to 4.05", "mean_bader_charge_e": -1.27, "work_function_eV": 5.09, "largest_move_of_a_slab_atom_Å": 0.35, "the_last_copy_is_bonded": "C to 2 Al and 2 Co", "the_last_copy's_wavenumbers_cm-1": "352 559 786", "structure_Å": "C 9.98 0.23 1.04; C 6.56 2.32 0.46; C 3.13 4.41 1.04; C 0.00 6.95 0.92; C 4.92 6.95 0.46"}}, {"copies": 6, "per_nm²": 6.6, "each_further_copy_eV": {"rev-vdW-DF2": 3.0, "r²SCAN+rVV10": 3.19, "optB88-vdW": 3.01, "RPBE": 3.27, "range": "0.27 eV, 9% of their mean size (0.19 eV without RPBE)", "signs": "agree"}, "mean_of_all_copies_eV": {"rev-vdW-DF2": 2.1, "r²SCAN+rVV10": 2.17, "optB88-vdW": 2.13, "RPBE": 2.45}, "in_rev-vdW-DF2": {"copies_by_their_bonds": {"C to 2 Al and 2 Co": 6}, "bonds_to_the_slab_Å": {"C–Al": "2.00 to 2.46", "C–Co": "1.72 to 1.81"}, "to_the_nearest_other_copy_Å": "3.15", "mean_bader_charge_e": -1.19, "work_function_eV": 5.21, "largest_move_of_a_slab_atom_Å": 0.36, "the_last_copy's_wavenumbers_cm-1": "146 606 657", "structure_Å": "C 6.54 2.00 1.05; C 0.02 7.27 1.05; C 1.66 2.64 1.05; C 6.56 9.27 0.55; C -1.64 4.64 0.55; C 4.90 6.64 1.05"}}, {"copies": 8, "per_nm²": 8.8, "each_further_copy_eV": {"rev-vdW-DF2": 3.37, "r²SCAN+rVV10": 3.52, "optB88-vdW": 3.41, "RPBE": 3.84, "range": "0.47 eV, 13% of their mean size (0.15 eV without RPBE)", "signs": "agree"}, "mean_of_all_copies_eV": {"rev-vdW-DF2": 2.42, "r²SCAN+rVV10": 2.51, "optB88-vdW": 2.45, "RPBE": 2.8}, "in_rev-vdW-DF2": {"copies_by_their_bonds": {"C to 1 Al and 2 Co": 4, "C to 2 Al and 2 Co": 4}, "bonds_to_the_slab_Å": {"C–Al": "2.01 to 2.02", "C–Co": "1.73 to 1.74"}, "to_the_nearest_other_copy_Å": "2.95", "mean_bader_charge_e": -1.2, "work_function_eV": 5.51, "largest_move_of_a_slab_atom_Å": 0.31, "the_last_copy_is_bonded": "C to 2 Al and 2 Co", "the_last_copy's_wavenumbers_cm-1": "438 600 906", "structure_Å": "C 2.09 2.00 1.13; C -0.45 7.27 1.13; C 6.11 2.64 1.13; C 1.69 9.24 0.59; C 8.24 4.60 0.59; C 3.23 4.67 0.59; C 5.37 6.64 1.13; C -3.33 9.31 0.59"}}], "denser_layers": "With 9 copies PET-MAD's relaxations left no such layer: two copies came within bonding distance (32 starts). DFT didn't try that count. So the last row is where the search ended, and a real layer may saturate before or after it.", "whether_the_methods_agree_on_further_copies": {"margin_eV": 0.05, "on_each_member's_sign": {"agree": 5, "disagree": 0}, "on_each_pair's_order": {"agree": 9, "disagree": 0, "too_close_to_tell": 1}}, "doubts": ["Some of these results are doubtful; see the notes after them."], "notes_on_the_results": {"doubts": ["The layer of 8 had the program's warning on its electronic state: unconfirmed nonmagnetic state."]}, "run_times": ["a search for a fragment's layers with the learned potential PET-MAD (74 atoms): 845 s on 16 vCPUs (AMD EPYC).", "anneals by molecular dynamics, and relaxations with a learned potential, and not DFT, 5 runs (65 to 72 atoms): 27 to 143 s each on one shared H100.", "relaxations with a learned potential, and not DFT, 5 runs (65 to 72 atoms): 1 to 2 s each on one shared H100.", "rev-vdW-DF2 relaxation of a slab in our DFT code, 20 runs (64 to 72 atoms): 17 to 83 s each on 16 vCPUs (AMD EPYC, Intel Xeon).", "rev-vdW-DF2 single point on a slab in our DFT code, with a search for lower electronic states, 7 runs (64 to 72 atoms): 13 to 664 s each on 16 vCPUs (AMD EPYC).", "r²SCAN+rVV10 single point on a slab in our DFT code, with a search for lower electronic states, 6 runs (64 to 72 atoms): 79 to 93 s each on 16 vCPUs (AMD EPYC).", "optB88-vdW single point on a slab in our DFT code, with a search for lower electronic states, 6 runs (64 to 72 atoms): 27 to 46 s each on 16 vCPUs (AMD EPYC).", "RPBE single point on a slab in our DFT code, with a search for lower electronic states, 6 runs (64 to 72 atoms): 20 to 32 s each on 16 vCPUs (AMD EPYC).", "rev-vdW-DF2 force constants of an adsorbate by finite differences in our DFT code, 5 runs (65 to 72 atoms): 61 to 101 s each on 16 vCPUs (AMD EPYC)."]}